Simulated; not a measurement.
{"formula": "MgAl2O4", "space_group": "Fd-3m", "property": "the gap and the moments in a hybrid functional", "method": {"name": "a hybrid functional, starting from the crystal as relaxed in r²SCAN", "program": "dft", "settings": {"hybrid": "PBE0"}, "run_in": "PBE0", "as_run": ["The DFT code calculated the crystal as relaxed in r²SCAN, with no atom moved, in PBE0, which has 25% exact exchange at every range, with the rest of exchange and correlation from PBE."], "in_general": "Bands and any moments are made self-consistent in the hybrid from the ground state's magnetic order, with atoms held and without spin–orbit coupling. The less a crystal screens, the more exact exchange it needs. In our tests against 125 nonmagnetic solids' measured gaps, HSE06 was mostly nearer where PBE0 gave under 5 eV, which averaged 0.5 too wide. PBE0 was nearer above. Beyond 6.5 eV both fell short. The DFT code gives the levels and the moments, and our own scripts find the band edges among them."}, "notes": ["The DFT code calculated the crystal as relaxed in r²SCAN, with no atom moved, in PBE0, which has 25% exact exchange at every range, with the rest of exchange and correlation from PBE."], "structure": {"origin_choice": 2, "cell": {"a": 8.084}, "sites": [["Mg", "8a", 0.125, 0.125, 0.125], ["Al", "16d", 0.5, 0.5, 0.5], ["O", "32e", 0.2636, 0.2636, 0.2636]], "relaxed_in": "r²SCAN", "starting_structure": "a measured one from the Crystallography Open Database"}, "values": {"band_gap_by_PBE0_in_eV": 7.92}, "notes_on_the_results": {"notes": ["Band gap (PBE0): 7.92 eV, indirect, from a point near k = (0.24, 0.24, 0.05) to Γ. At their nearest, the two edges' k-points lie 0.26 Å⁻¹ apart. The least direct gap is 7.93 eV, at Γ. r²SCAN's own gap is 6.20 eV, and its least direct gap is 6.21 eV. Here k is in the reciprocal axes of the conventional cell."]}, "run_times": {"this_calculation": ["PBE0 single point with band energies (14 atoms, 4×4×4 k-mesh, bands at 1 k-point): 12 s on 16 vCPUs (Intel Xeon)."]}}